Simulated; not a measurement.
{"formula": "C24H46Cl2P2Pd", "space_group": "P-1", "property": "effective masses", "method": {"name": "r²SCAN+rVV10 without spin–orbit coupling or phonons, as the bare bands' conductivity masses, averaged over each edge's carriers at 300 K", "program": "The DFT code and BoltzTraP2 26.3.1"}, "notes": ["A carrier's mass is the harmonic mean over directions.", "The distance to the next band is the least at one k-point, among the states within 0.1 eV of the edge.", "A density-of-states mass gives the effective density of states at 300 K, and can lie under the conductivity mass where a band isn't parabolic.", "Values are capped at 50 mₑ. A heavier mass is only rough, and the interpolation's noise can make it far too light.", "Coordinates of k are in the reciprocal axes of the conventional cell.", "The remaining notes are on the crystal's structure and ground state.", "In a crystal of molecules, the gap in r²SCAN+rVV10 was typically 35 to 45% narrower than by G₀W₀ in our tests."], "caution": "Some of these results are doubtful; see the notes after them.", "values": {"electron_mass_mₑ": 31, "electron_masses_by_direction_mₑ": {"at 11° from [1−10]": 13, "at 18° from [110]": "over 50", "normal to the ab plane": "over 50"}, "electron_density_of_states_mass_mₑ": 15, "effective_density_of_conduction_states_at_300_K_per_cm3": 1.5e+21, "conduction_bottom_at": "near k = (0.2, −0.17, 0.21)", "distance_to_the_next_conduction_band_eV": 1.7, "hole_mass_mₑ": "over 50", "hole_masses_by_direction_mₑ": {"at 5° from b": "over 50", "at 9° from a": "over 50", "at 3° from the normal to the ab plane": "over 50"}, "hole_density_of_states_mass_mₑ": 21, "effective_density_of_valence_states_at_300_K_per_cm3": 2.5e+21, "valence_top_at": "Γ", "distance_to_the_next_valence_band_eV": 0.25}, "structure": {"cell": {"a": 8.122, "b": 9.152, "c": 9.22, "alpha": 85.88, "beta": 65.59, "gamma": 86.96}, "sites": [["Pd", "1a", 0, 0, 0], ["C", "2i", 0.0098, 0.3421, 0.8006], ["C", "2i", 0.0197, 0.7889, 0.428], ["C", "2i", 0.1047, 0.2639, 0.644], ["C", "2i", 0.0945, 0.5148, 0.2081], ["C", "2i", 0.1861, 0.8711, 0.3102], ["C", "2i", 0.2505, 0.6879, 0.8697], ["C", "2i", 0.2565, 0.5271, 0.2509], ["C", "2i", 0.2968, 0.8016, 0.1494], ["C", "2i", 0.3356, 0.7811, 0.7133], ["C", "2i", 0.386, 0.6514, 0.1618], ["C", "2i", 0.4069, 0.6793, 0.5753], ["C", "2i", 0.4849, 0.877, 0.7106], ["P", "2i", 0.1423, 0.7889, 0.0513], ["H", "2i", -0.0001, 0.4375, 0.2951], ["H", "2i", 0.0594, 0.1386, 0.4767], ["H", "2i", 0.0615, 0.6962, 0.4872], ["H", "2i", 0.1129, 0.3656, 0.8427], ["H", "2i", 0.1446, 0.9813, 0.2824], ["H", "2i", 0.1403, 0.4633, 0.0939], ["H", "2i", 0.1413, 0.6246, 0.8669], ["H", "2i", 0.1821, 0.1701, 0.6671], ["H", "2i", 0.2039, 0.3374, 0.5562], ["H", "2i", 0.2086, 0.5373, 0.3791], ["H", "2i", 0.2282, 0.8529, 0.7019], ["H", "2i", 0.2775, 0.885, 0.368], ["H", "2i", 0.2982, 0.6164, 0.5714], ["H", "2i", 0.3323, 0.4225, 0.227], ["H", "2i", 0.3509, 0.6087, 0.8812], ["H", "2i", 0.4037, 0.8774, 0.0774], ["H", "2i", 0.4099, 0.1884, 0.2675], ["H", "2i", 0.4321, 0.959, 0.8006], ["H", "2i", 0.4745, 0.6204, 0.041], ["H", "2i", 0.4773, 0.6657, 0.2197], ["H", "2i", 0.4724, 0.7404, 0.4608], ["H", "2i", 0.45, 0.0649, 0.4059], ["H", "2i", 0.5067, 0.6008, 0.5886], ["Cl", "2i", 0.2044, 0.1538, 0.025]], "relaxed_in": "r²SCAN+rVV10", "starting_structure": "a measured one from the Crystallography Open Database"}, "ground_state": {"method": "r²SCAN+rVV10", "program": "dft", "energy_above_hull_meV_per_atom": 54, "magnetic_order": "none"}, "notes_on_the_results": {"notes": ["Electrons, whose edge lies at a point near k = (0.2, −0.17, 0.21): 13.1 mₑ at 11° from [1−10], 56 at 18° from [110] and 1400 normal to the ab plane, with a harmonic mean of 31.5. Their density-of-states mass, with all bands and valleys, is 15.2 mₑ. At the edge's own wavevector, the next band lies 1.83 eV higher. Among the states within 0.1 eV of the edge, that vertical distance falls to about 1.70 eV.", "The valence band comes within 0.02 eV of its top at a point near k = (0.2, −0.17, 0.21) too.", "Holes, whose edge lies at Γ: 440 mₑ at 5° from b, 1300 at 9° from a and 2900 at 3° from the normal to the ab plane, with a harmonic mean of 890. Their band comes within 0.02 eV of that edge at a point near k = (0.2, −0.17, 0.21), where the gap counts as direct. Their density-of-states mass, with all bands and valleys, is 21.4 mₑ. At the edge's own wavevector, the next band lies 0.28 eV lower. Among the states within 0.1 eV of the edge, that vertical distance falls to about 0.25 eV.", "HSE06 puts the conduction bottom at zone-boundary point k = (0.5, 0, 0.5), so the electrons' masses may differ from these.", "HSE06 puts the valence top at zone-boundary point k = (0.5, 0, 0.5), so the holes' masses may differ from these."], "on_the_method": {"known_error": "We have no test on crystals of molecules or on bands as narrow as its electrons' and holes', whose masses depend strongly on the functional, and whose real carriers often hop as small polarons."}}, "run_times": {"this_property": ["r²SCAN+rVV10 single point with band energies, 5 runs (75 atoms, 3×3×3 k-mesh): from 12 s (bands at 40 k-points) to 71 s (bands at 320 k-points) on 16 vCPUs, summing to 3.1 min.", "BoltzTraP2, band interpolation and Boltzmann transport (75 atoms, 5 bands, 61 irreducible k-points): 3 s on 4 vCPUs (AMD EPYC).", "Together these used 49 vCPU-minutes."]}}